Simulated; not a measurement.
{"formula": "Cs2LiScCl6", "space_group": "R-3m", "property": "Seebeck coefficient against doping and temperature", "of": {"carriers": "holes"}, "method": {"name": "Boltzmann equation at a constant relaxation time, on HSE06's bands with spin–orbit coupling, as our own script fitted them to its levels and r²SCAN's", "program": "The DFT code and BoltzTraP2 26.3.1", "known_error": "In our only tests with gaps over 1 eV in r²SCAN, on three oxides and TiCoSb, whose gaps reach 2.2 eV, it fell short of all 14 measured coefficients, typically by a third. Our checks add no k-points between the lines that a note describes, so a value can occasionally be off by several times what they show, above all where many bands cross near an edge, as in a supercell."}, "notes": ["Each mass is that of one parabolic band with as many holes and the same conductivity or Seebeck coefficient.", "The values without an axis are for grains of all orientations side by side.", "While one sign of carrier conducts, the coefficient depends on how the relaxation time changes with energy, and not on its length. The second set of values has scattering in proportion to the density of states, which in doped crystals missed measurements by more, nearly always falling short, and sometimes had the wrong sign.", "Doping only moves the Fermi level in the static crystal's bands, which is crude at 10²¹ per cm³. Phonon drag and polarons are left out, and whether the crystal can be so doped or so heated isn't calculated.", "The remaining notes are on the crystal's structure and ground state.", "The gap of a halide in r²SCAN+rVV10 is typically 25 to 35% too narrow, by our tests."], "caution": "Some of these results are doubtful; see the notes after them.", "values": {"net_doping_per_cm3": [1e+18, 1e+19, 1e+20, 1e+21], "seebeck_coefficient_microvolt_per_K": {"300 K": [630, 434, 254, 144], "600 K": [795, 597, 402, 222], "900 K": [856, 657, 459, 267]}, "seebeck_coefficient_with_scattering_by_density_of_states_microvolt_per_K": {"300 K": [520, 323, 134, 10], "600 K": [665, 467, 272, 106], "900 K": [753, 554, 358, 178]}, "seebeck_coefficient_by_axis_microvolt_per_K": {"a": {"300 K": [639, 442, 263, 146], "600 K": [798, 600, 404, 223], "900 K": [855, 657, 459, 266]}, "c": {"300 K": [588, 392, 210, 131], "600 K": [null, null, null, null], "900 K": [null, null, null, null]}}, "conductivity_over_relaxation_time_1e18_per_ohm_m_s": {"300 K": [0.0081, 0.08, 0.72, 4.8], "600 K": [0.0044, 0.044, 0.44, 3.9], "900 K": [0.0035, 0.035, 0.34, 3.3]}, "conductivity_over_relaxation_time_by_axis_1e18_per_ohm_m_s": {"a": {"300 K": [0.01, 0.099, 0.91, 6.4], "600 K": [0.0058, 0.058, 0.57, 5.1], "900 K": [0.0045, 0.045, 0.45, 4.3]}, "c": {"300 K": [0.0043, 0.042, 0.35, 1.7], "600 K": [null, null, null, null], "900 K": [null, null, null, null]}}, "fermi_level_below_the_valence_band_top_eV": {"300 K": [-0.12, -0.06, 0.0, 0.08], "600 K": [-0.34, -0.22, -0.1, 0.03], "900 K": [-0.57, -0.4, -0.22, -0.03]}, "conductivity_mass_in_electron_masses": {"300 K": [3.5, 3.5, 3.9, 5.8], "600 K": [6.3, 6.4, 6.5, 7.3], "900 K": [8.2, 8.2, 8.2, 8.7]}, "seebeck_mass_in_electron_masses": {"300 K": [2.9, 2.9, 3.3, 5.8], "600 K": [5.2, 5.2, 5.3, 5.8], "900 K": [5.5, 5.5, 5.5, 5.6]}, "highest_power_factor_over_relaxation_time_1e10_W_per_m_K2_s": {"300 K": 10, "600 K": 19, "900 K": 23}, "doping_at_that_power_factor_per_cm3": {"300 K": 1e+21, "600 K": 1e+21, "900 K": 1e+21}, "seebeck_coefficient_at_that_power_factor_microvolt_per_K": {"300 K": 144, "600 K": 222, "900 K": 267}, "gap_of_these_bands_eV": 5.4}, "structure": {"cell": {"a": 7.224, "c": 35.647}, "sites": [["Cs", "6c", 0, 0, 0.1261], ["Cs", "6c", 0, 0, 0.2893], ["Li", "6c", 0, 0, 0.4109], ["Sc", "3a", 0, 0, 0], ["Sc", "3b", 0, 0, 0.5], ["Cl", "18h", 0.1588, 0.8412, 0.4583], ["Cl", "18h", 0.1627, 0.8373, 0.0401]], "relaxed_in": "r²SCAN+rVV10", "starting_structure": "a measured one from the Crystallography Open Database"}, "ground_state": {"method": "r²SCAN+rVV10", "program": "dft", "energy_above_hull_meV_per_atom": 0, "magnetic_order": "none"}, "notes_on_the_results": {"notes": ["The bands are r²SCAN's, corrected by a fit to HSE06's own levels at 21 k-points. Near the edges the fit misses a point that is left out of it by about 4 meV, on average.", "The bands have a gap of 5.40 eV, against a gap of 4.27 eV in r²SCAN with spin–orbit coupling.", "Within 0.3 eV of their top, the valence bands have maxima at Γ (one valley), at the zone-boundary point k = (0, 0, 1.5) (one valley, 0.08 eV lower), at Γ (one valley, 0.10 eV lower), at the zone-boundary point k = (0, 0, 1.5) (one valley, 0.14 eV lower) and further off at other points. Here k is in the reciprocal axes of the conventional cell. Valleys with a barrier of under 15 meV between them count as one. Where two bands cross, the interpolation can make the crossing look like a valley.", "The sums count the calculated bands' states within 1.2 eV of the band edges, with BoltzTraP2's limit on the Fermi function's argument (fd._FD_XMAX) set to 60. For the second set, our script finds the mean squared velocity at each energy in bins of 0.005 meV, on up to eight randomly shifted k-meshes.", "BoltzTraP2 interpolated the bands from 108 k-points that symmetry leaves distinct, and misses further points near the edges by about 1 meV. The crystal's lattice planes lie up to 11.9 Å apart, so each k-point near a band edge was put on a line of 12 across the zone, at right angles to those planes. As a check, the sums were repeated with lines of half as many, and with a Fourier series that is smoother from one line to the next, each time with other random shifts. That changes the given tables of Seebeck coefficients and conductivities by 5% or less, with a coefficient's size taken as at least 86 μV/K and at most 500. Any that it changes by over 5%, or doesn't give, is null, as is an axis's coefficient wherever its conductivity is. So is any mass or power factor that rests on one, or itself changes by over 10%, or whose best doping isn't settled.", "The highest power factor is sought among the dopings of 10¹⁷ to 10²¹ per cm³ that give the coefficient the carriers' own sign, and leave the Fermi level within 0.5 eV of the gap. At 300, 600 and 900 K it is still rising at one of those limits."]}, "run_times": {"this_property": ["r²SCAN single point, 2 runs (20 atoms): 8 s (25 k-points) and 22 s (108 k-points) on 4 vCPUs (AMD EPYC).", "r²SCAN single point with band energies (20 atoms, 25 k-points, bands at 26 k-points): 11 s on 16 vCPUs (AMD EPYC).", "r²SCAN single point with band energies (20 atoms, 25 k-points, bands at 3 k-points): 10 s on 4 vCPUs (AMD EPYC).", "r²SCAN+SOC single point with band energies, 4 runs (20 atoms, 25 k-points): from 12 s (bands at 4 k-points) to 24 s (bands at 23 k-points) on 16 vCPUs (AMD EPYC), summing to 76 s.", "Gaussian-process model of a hybrid's correction to the bands, 3 runs: 1 s each on 4 vCPUs (AMD EPYC), summing to 3 s.", "HSE06+SOC single point with band energies, 2 runs (20 atoms, 16 k-points, light settings): 2.1 min (bands at 9 k-points) and 2.3 min (bands at 8 k-points) on 32 vCPUs (AMD EPYC).", "r²SCAN+SOC single point with band energies (20 atoms, 25 k-points, bands at 88 k-points): 65 s on 16 vCPUs (Intel Xeon).", "BoltzTraP2, band interpolation and Boltzmann transport, 3 runs (20 atoms, 24 bands): from 20 s to 20 s (both of those: 108 irreducible k-points) on 4 vCPUs (AMD EPYC), summing to 60 s.", "BoltzTraP2, band interpolation and search for valleys (20 atoms, 24 bands, 26 irreducible k-points): 3 s on 4 vCPUs (AMD EPYC).", "Together these used 3.1 vCPU-hours."]}}